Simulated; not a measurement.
{"formula": "IrF4", "space_group": "Fdd2", "property": "magnetic ordering temperature, exchange couplings and magnons", "method": {"name": "r²SCAN fit to collinear orders' energies, with a classical Monte Carlo", "program": "The DFT code and UppASD 6.0.2", "known_error": "On insulators in our tests, it came within a quarter of the measured ordering temperature for 8 of 17, and was mostly too high."}, "notes": ["The couplings are from the energies of collinear orders, with the relaxed crystal held. 15 runs were made, in cells of up to 20 atoms. The k-meshes have 80 to 189 points.", "The Curie–Weiss temperature is much rougher than an ordering temperature, and can have the wrong sign where couplings compete.", "A coupling's neighbours are the number of such pairs that an atom of its first site has, on average.", "With the same couplings, quantum spins S would have mean-field and Curie–Weiss temperatures (S + 1)/S times as large as these classical ones.", "The values leave out spin–orbit coupling.", "The remaining notes are on the crystal's structure and ground state.", "The ground state's two gaps alone don't show whether spin–orbit coupling has inverted the bands.", "With spin–orbit coupling a gap in r²SCAN is usually too narrow, unless the bands are inverted, so it needn't be nearer the real one than the gap without.", "The magnetic orders were compared without spin–orbit coupling, which is strong on Ir, and can change which is lowest.", "r²SCAN can choose the wrong magnetic order, or give one to a crystal that really has none."], "caution": "The crystal's structure or ground state is in some doubt; see the notes after the results.", "structure": {"cell": {"a": 9.23, "b": 9.689, "c": 5.731}, "sites": [["Ir", "8a", 0, 0, 0], ["F", "16b", 0.1249, 0.1686, 0.9963], ["F", "16b", 0.1231, 0.4192, 0.7172]], "relaxed_in": "r²SCAN", "starting_structure": "a calculated one from the Materials Project"}, "values": {"curie_temperature_K": 24, "mean_field_temperature_K": 37, "curie_weiss_temperature_K": 37, "model_keeps_the_order": true, "magnon_bandwidth_meV": 35, "spin_wave_stiffness_meV_Å2": 38, "exchange_stiffness_pJ_per_m": 0.24, "mean_spins_with_what_they_induce_μB": {"Ir": 1.0}, "chief_couplings": [{"pair": "Ir–Ir", "distance_Å": 3.64, "neighbours": 4, "J_meV": 2.18}, {"pair": "Ir–Ir", "distance_Å": 5.43, "neighbours": 4, "J_meV": -0.02}, {"pair": "Ir–Ir", "distance_Å": 5.63, "neighbours": 4, "J_meV": 0.07}, {"pair": "Ir–Ir", "distance_Å": 5.73, "neighbours": 2, "J_meV": -0.13}, {"pair": "Ir–Ir", "distance_Å": 6.69, "neighbours": 2, "J_meV": 0.46}, {"pair": "Ir–Ir", "distance_Å": 6.69, "neighbours": 2, "J_meV": -0.03}]}, "ground_state": {"method": "r²SCAN", "program": "dft", "energy_above_hull_meV_per_atom": 0, "magnetic_order": "ferromagnetic"}, "notes_on_the_results": {"notes": ["They are fitted to E = −Σ J e·e over pairs of unit vectors, so a positive J favours parallel spins. There are 7 couplings, out to 6.7 Å, which take in those of longer bonds. Of the couplings, 1 is too small to tell from none, and taken as none. The fit misses the energies by 0.01 meV per spin, where those energies span 8.7 meV per spin.", "All of one atom's couplings add up to: Ir +9.52 meV.", "In the model this order is stable against every small turn, so no spiral, canting or other order lies lower.", "The magnons are from linear spin-wave theory without anisotropy. Their stiffness is the geometric mean of three principal values that run from 11 to 78 meV Å².", "The remaining notes are on the crystal's structure and ground state.", "Without a U, the gap in r²SCAN of a compound with moments on an open d shell can be several times too narrow."]}, "run_times": {"this_property": ["r²SCAN single point, 13 runs (20 atoms, spin-polarised): from 12 s to 55 s (both of those: 96 k-points) on 16 vCPUs, summing to 5.7 min.", "r²SCAN single point, 2 runs (10 atoms, 189 k-points, spin-polarised): 39 to 50 s each on 4 vCPUs (Intel Xeon).", "UppASD, classical Heisenberg Monte Carlo temperature scan with the model's ground state and spin waves (2 spins and 18 couplings per cell, supercells of some thousands of spins): 18 s on 16 vCPUs (AMD EPYC).", "Together these used 1.7 vCPU-hours."]}}